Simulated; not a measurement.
{"formula": "LaRu2B6", "space_group": "Immm", "property": "plasma frequency and Fermi velocity", "method": {"name": "r²SCAN", "program": "The DFT code and BoltzTraP2 26.3.1", "known_error": "In our tests on 28 metals, its plasma frequencies missed the measured ones by 13% in the median and were mostly too high, most of all in the magnets Fe and FeSn, at 1.7 and 2.6 times the measured."}, "notes": ["BoltzTraP2 interpolated the bands from 998 irreducible k-points. The sums over the Fermi surface are at 300 K, without spin–orbit coupling. The plasma frequency is Drude's, unscreened. All electrons are taken to have one mean free path λ, which isn't calculated. Correlations that make electrons heavier are left out."], "structure": {"cell": {"a": 3.323, "b": 6.56, "c": 8.519}, "sites": [["La", "2a", 0, 0, 0], ["Ru", "4j", 0.5, 0, 0.3399], ["B", "4h", 0, 0.1418, 0.5], ["B", "8l", 0, 0.2357, 0.3071]], "relaxed_in": "r²SCAN", "starting_structure": "a calculated one from the Alexandria database"}, "values": {"plasma_frequency_eV": 3.81, "rms_fermi_velocity_1e5_m_per_s": 4.07, "resistivity_times_mean_free_path_1e-16_ohm_m2": 15.6, "lowest_plasma_frequency_eV": 3.15, "highest_plasma_frequency_eV": 4.73, "resistivity_times_mean_free_path_along_best_axis_1e-16_ohm_m2": 10.8, "resistivity_times_mean_free_path_along_worst_axis_1e-16_ohm_m2": 21.9}, "ground_state": {"method": "r²SCAN", "program": "dft", "energy_above_hull_meV_per_atom": 108, "magnetic_order": "none"}, "notes_on_the_results": {"notes": ["The plasma frequency is 4.73 eV along a, 3.36 along b and 3.15 along c, with a root mean square of 3.81. On their own k-mesh, these sums have 0.35 states per eV and atom at the Fermi level.", "The resistivity times λ is 10.8 × 10⁻¹⁶ Ω m² along a, 18.5 along b and 21.9 along c, with a harmonic mean of 15.6."]}, "run_times": {"this_property": ["r²SCAN single point with band energies (9 atoms, 576 k-points, bands at 144 k-points): 14 s on 4 vCPUs (AMD EPYC).", "r²SCAN single point with band energies, 4 runs (9 atoms, 576 k-points): from 6 s (bands at 320 k-points) to 14 s (bands at 998 k-points) on 16 vCPUs, summing to 39 s.", "BoltzTraP2, band interpolation and Boltzmann transport, 3 runs (9 atoms, 4 bands): from 4 s (144 irreducible k-points) to 7 s (998 irreducible k-points) on 4 vCPUs (Intel Xeon), summing to 15 s.", "Together these used 12 vCPU-minutes."]}}